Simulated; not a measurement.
{"material": "amorphous SiO₂/largely crystalline HfO₂ with an oxide layer of 75% Na and 25% Li", "family": "dipole layers between amorphous silica and largely crystalline hafnia", "design": {"dopant": "Li", "codopant": "Na", "share": 75}, "added_cations_1e14_per_cm2": {"Li": 1.81, "Na": 5.44}, "method": "Learned potentials made this structure. NEP89 quenched the two films, and PET-MAD relaxed them, and then, with every mass set to 25 u, melted the middle of the stack at 5000 K, held it at 3200 K for 4.5 ps, cooled it to 1400 K in 9 ps and then to 100 K, and relaxed it. r²SCAN at 500 eV (PAW, Γ point, dipole correction) then relaxed it for up to 12 steps, towards 0.12 eV/Å. Atoms tagged 0 stayed where the potentials put them, and those tagged 2 moved as one body. The undoped stacks' and crystalline oxides' values were calculated beforehand in the DFT code, with the same PAW files. A threshold shift is the vacuum step of a blank, which is the same stack with a layer of HfO₂, less this stack's.", "check_against_measurements": "This method missed its check: for six elements, differences between mean shifts were 0.32 V off, where 0.25 was allowed and predicting no change gives 0.44. That supports a large change's direction, and not its size. The other quantities are unchecked. No measured shift was compared for Li. No measured shift was compared for Na.", "limits": "There is no silicon channel, gate metal or fixed charge, and the layer was put at the interface by hand. The potentials have no explicit long-range electrostatics. PET-MAD's energies favour large dipoles more than r²SCAN's do, so it probably exaggerates differences between layers. The slab's free faces can set its gap. The melt's height is fixed by an assumed volume for each oxide, which the added thickness mostly repeats.", "note": "This is one small glass. Its step scatters from glass to glass by 0.6 to 1.2 V, depending on the layer, so only the mean of many is a prediction. A state's shares are as the DFT code divides it among the atoms, and another division would give other shares.", "zero_of_the_shifts": "The blank only adds HfO₂ to HfO₂, which should shift nothing, yet its vacuum step lies 0.26 ± 0.05 V from that of the stack with no layer, for an unknown cause. So the zero of these shifts is unsure by about that much, and those from the blank were mostly more negative than the measured ones.", "threshold_shift_of_all_cells_V": {"mean": -1.454, "standard_error": 0.088, "cells": 125, "mean_from_the_stack_with_no_layer": -1.189}, "r2SCAN": {"vacuum_step_hafnia_less_silica_eV": 0.365, "slab_gap_eV": 3.618, "highest_filled_state_shares": {"O": 0.93, "Si": 0.04, "Hf": 0.01, "Na": 0.01, "Li": 0.0}, "lowest_empty_state_shares": {"O": 0.64, "Si": 0.32, "Hf": 0.0, "Na": 0.03, "Li": 0.01}, "threshold_shift_V": -1.782, "largest_force_left_eV_per_angstrom": 0.088, "dopants": {"Li": {"effective_coordination_number": 2.57, "oxygen_bond_angstrom": 1.944, "share_of_its_oxygens_on_Si": 1.0, "share_of_its_oxygens_on_Hf": 0.0}, "Na": {"effective_coordination_number": 4.04, "oxygen_bond_angstrom": 2.381, "share_of_its_oxygens_on_Si": 0.73, "share_of_its_oxygens_on_Hf": 0.55}}, "Si_O_Si_bridges": 41, "oxygens_on_one_Si": 14, "O_O_bonds": 0}, "structure_from_the_learned_potentials": {"cell_angstrom": [10.5, 10.5, 28.0], "elements": "O O O O O O Si O O O O O Si Si O O Si O O Si O O Si Si O O O Si O Si Si O O O O O Si O O O Si O O Si Si Si O Si Si Si Si Si O O Si Si O O O O O Si O O Si O O O O O O O Hf O Hf Hf O Hf Hf Hf O Hf O O O O O O O Hf Hf O Hf Hf O O O O Hf O O O Hf O O O O Hf O O O O O Hf O O O Hf Hf Hf O Hf O O O Hf Hf O O O O O O O O O O Hf Hf O O O Hf O Na Na O Na Li O O O Na Na Li Na", "tags": "110111010000111101000011111101010110011010100010111110011111100110000001211121212222122121212111212211212112111221112111122221221122122221211122111111111111", "positions_angstrom": [[6.65, 2.878, 11.537], [2.66, 9.288, 15.694], [5.738, 10.232, 6.283], [6.47, 7.089, 16.97], [10.265, 3.331, 14.176], [5.117, 3.615, 9.509], [6.43, 6.566, 7.512], [2.916, 5.182, 9.861], [1.25, 0.537, 7.397], [0.655, 1.933, 5.276], [3.642, 8.702, 6.722], [6.142, 5.999, 9.033], [4.194, 4.442, 10.558], [6.458, 6.284, 10.617], [10.034, 1.416, 9.106], [2.958, 1.147, 12.754], [0.728, 7.141, 7.913], [2.304, 1.762, 9.439], [9.621, 7.134, 5.366], [8.644, 1.46, 8.251], [10.139, 5.967, 7.67], [3.02, 0.403, 5.604], [7.7, 4.028, 12.06], [4.08, 9.274, 14.884], [9.941, 9.146, 14.249], [5.123, 1.231, 10.237], [9.213, 3.446, 11.759], [10.14, 2.553, 12.764], [0.461, 9.756, 5.171], [5.057, 6.604, 16.242], [0.999, 1.764, 8.433], [7.696, 5.247, 10.939], [2.16, 6.698, 7.26], [1.188, 7.199, 9.462], [5.09, 5.6, 11.3], [4.944, 6.432, 6.797], [1.363, 0.512, 5.78], [7.492, 2.321, 9.094], [10.292, 7.131, 11.973], [7.773, 0.113, 8.025], [3.657, 0.791, 9.646], [8.379, 9.39, 5.854], [7.736, 9.639, 13.086], [7.14, 9.61, 6.911], [4.124, 10.233, 6.661], [3.674, 7.267, 7.432], [2.528, 3.526, 14.02], [10.28, 2.947, 6.261], [2.715, 6.797, 10.001], [1.209, 7.675, 12.461], [2.876, 10.116, 12.272], [6.169, 2.475, 10.044], [9.633, 1.035, 12.939], [0.056, 8.493, 7.317], [9.87, 8.713, 5.864], [2.54, 2.707, 12.646], [3.975, 9.363, 13.228], [2.555, 7.144, 11.573], [3.612, 3.467, 11.693], [5.128, 5.251, 15.479], [1.478, 9.316, 12.436], [9.252, 5.818, 6.314], [8.962, 2.128, 6.799], [6.819, 7.722, 11.134], [8.914, 10.392, 13.884], [9.746, 4.379, 5.67], [3.961, 7.389, 9.028], [6.796, 8.162, 7.575], [7.65, 5.815, 6.719], [4.055, 0.388, 8.155], [0.745, 3.134, 7.576], [3.246, 10.094, 10.671], [5.196, 6.704, 21.299], [8.535, 4.221, 18.585], [5.398, 0.556, 17.361], [0.835, 8.509, 15.431], [5.195, 2.82, 22.772], [6.958, 8.208, 18.657], [3.446, 4.116, 22.402], [1.641, 0.568, 17.418], [1.696, 2.82, 22.774], [6.947, 9.367, 22.4], [10.446, 0.337, 21.014], [6.946, 2.866, 20.818], [4.901, 9.441, 18.433], [5.198, 8.072, 22.77], [5.196, 0.012, 22.824], [8.861, 9.561, 18.865], [3.444, 2.865, 20.817], [1.231, 3.076, 15.554], [3.446, 9.366, 22.4], [1.882, 9.363, 18.561], [6.944, 4.116, 22.402], [10.282, 3.239, 18.721], [6.934, 1.953, 17.128], [3.6, 6.746, 17.163], [3.446, 0.338, 21.01], [4.802, 7.829, 15.109], [8.694, 6.702, 21.3], [10.449, 8.116, 20.814], [1.686, 6.906, 19.163], [10.426, 1.897, 17.214], [10.446, 9.364, 22.401], [1.65, 1.688, 19.139], [3.447, 5.589, 21.013], [1.66, 4.266, 19.083], [5.131, 4.118, 18.502], [1.696, 6.702, 21.298], [8.7, 1.729, 19.152], [5.03, 10.433, 15.444], [1.46, 7.164, 14.007], [8.696, 8.071, 22.771], [8.696, 0.013, 22.829], [6.844, 3.162, 18.772], [5.268, 1.653, 19.203], [3.53, 1.394, 17.363], [10.447, 2.864, 20.82], [8.715, 0.523, 17.374], [10.432, 8.346, 18.663], [3.455, 3.025, 18.644], [8.492, 0.498, 15.32], [5.197, 1.453, 21.299], [3.447, 8.115, 20.815], [1.696, 5.262, 22.825], [5.196, 5.262, 22.827], [1.761, 5.55, 17.564], [1.696, 1.452, 21.302], [8.697, 2.821, 22.775], [10.475, 9.752, 16.954], [0.387, 7.172, 16.881], [8.692, 5.262, 22.828], [6.944, 5.588, 21.012], [0.194, 4.475, 16.871], [6.95, 8.117, 20.814], [1.696, 8.07, 22.769], [6.948, 0.34, 21.012], [1.697, 0.011, 22.827], [3.522, 8.085, 18.774], [10.445, 4.116, 22.404], [7.056, 9.782, 17.287], [2.732, 3.908, 16.822], [8.706, 7.076, 19.024], [8.698, 1.453, 21.303], [10.444, 5.588, 21.014], [9.96, 5.444, 10.399], [6.327, 3.479, 15.082], [1.064, 2.665, 11.974], [8.655, 5.799, 17.094], [6.28, 9.249, 12.028], [1.6, 1.204, 15.493], [5.265, 7.073, 19.291], [7.545, 4.519, 13.534], [9.698, 5.522, 13.695], [3.868, 5.585, 13.65], [8.542, 8.144, 12.025], [6.932, 8.944, 15.187]]}, "structure_after_r2SCAN": {"cell_angstrom": [10.5, 10.5, 28.0], "elements": "O O O O O O Si O O O O O Si Si O O Si O O Si O O Si Si O O O Si O Si Si O O O O O Si O O O Si O O Si Si Si O Si Si Si Si Si O O Si Si O O O O O Si O O Si O O O O O O O Hf O Hf Hf O Hf Hf Hf O Hf O O O O O O O Hf Hf O Hf Hf O O O O Hf O O O Hf O O O O Hf O O O O O Hf O O O Hf Hf Hf O Hf O O O Hf Hf O O O O O O O O O O Hf Hf O O O Hf O Na Na O Na Li O O O Na Na Li Na", "tags": "110111010000111101000011111101010110011010100010111110011111100110000001211121212222122121212111212211212112111221112111122221221122122221211122111111111111", "positions_angstrom": [[6.697, 2.904, 11.511], [2.81, 9.358, 15.568], [5.738, 10.232, 6.283], [6.647, 7.224, 16.902], [10.354, 3.375, 14.126], [5.162, 3.654, 9.47], [6.43, 6.566, 7.512], [2.94, 5.191, 9.846], [1.25, 0.537, 7.397], [0.655, 1.933, 5.276], [3.642, 8.702, 6.722], [6.142, 5.999, 9.033], [4.232, 4.462, 10.525], [6.484, 6.297, 10.616], [10.036, 1.404, 9.097], [3.011, 1.186, 12.743], [0.728, 7.141, 7.913], [2.313, 1.78, 9.415], [9.621, 7.134, 5.366], [8.644, 1.46, 8.251], [10.139, 5.967, 7.67], [3.02, 0.403, 5.604], [7.766, 4.043, 12.02], [4.254, 9.345, 14.82], [10.014, 9.19, 14.222], [5.131, 1.275, 10.21], [9.272, 3.456, 11.701], [10.217, 2.592, 12.72], [0.461, 9.756, 5.171], [5.243, 6.695, 16.184], [0.999, 1.764, 8.433], [7.732, 5.262, 10.902], [2.16, 6.698, 7.26], [1.194, 7.199, 9.458], [5.118, 5.61, 11.294], [4.944, 6.432, 6.797], [1.363, 0.512, 5.78], [7.502, 2.331, 9.072], [10.35, 7.191, 11.974], [7.773, 0.113, 8.025], [3.668, 0.818, 9.639], [8.379, 9.39, 5.854], [7.808, 9.694, 13.066], [7.14, 9.61, 6.911], [4.124, 10.233, 6.661], [3.674, 7.267, 7.432], [2.611, 3.623, 13.945], [10.28, 2.947, 6.261], [2.723, 6.802, 10.0], [1.274, 7.695, 12.488], [2.974, 10.154, 12.271], [6.19, 2.504, 10.028], [9.729, 1.066, 12.873], [0.056, 8.493, 7.317], [9.87, 8.713, 5.864], [2.605, 2.746, 12.609], [4.16, 9.442, 13.154], [2.589, 7.154, 11.567], [3.681, 3.437, 11.619], [5.34, 5.332, 15.438], [1.6, 9.329, 12.504], [9.252, 5.818, 6.314], [8.962, 2.128, 6.799], [6.838, 7.736, 11.136], [9.003, 10.445, 13.843], [9.746, 4.379, 5.67], [3.961, 7.389, 9.028], [6.796, 8.162, 7.575], [7.65, 5.815, 6.719], [4.055, 0.388, 8.155], [0.745, 3.134, 7.576], [3.259, 10.121, 10.655], [5.394, 6.841, 21.244], [8.716, 4.351, 18.547], [5.584, 0.675, 17.309], [0.958, 8.624, 15.391], [5.394, 2.957, 22.718], [7.141, 8.32, 18.612], [3.644, 4.253, 22.348], [1.836, 0.7, 17.369], [1.894, 2.957, 22.72], [7.145, 9.504, 22.345], [10.644, 0.474, 20.959], [7.144, 3.003, 20.763], [5.06, 9.561, 18.355], [5.396, 8.209, 22.715], [5.394, 0.149, 22.77], [9.083, 9.713, 18.822], [3.642, 3.002, 20.763], [1.344, 3.187, 15.517], [3.644, 9.503, 22.345], [2.081, 9.485, 18.476], [7.142, 4.253, 22.348], [10.464, 3.372, 18.679], [7.127, 2.075, 17.067], [3.798, 6.849, 17.1], [3.644, 0.475, 20.956], [4.978, 7.899, 15.02], [8.892, 6.839, 21.246], [10.648, 8.253, 20.759], [1.885, 7.034, 19.105], [10.617, 2.046, 17.148], [10.644, 9.501, 22.346], [1.829, 1.826, 19.076], [3.645, 5.726, 20.958], [1.852, 4.401, 19.026], [5.317, 4.233, 18.446], [1.894, 6.839, 21.243], [8.896, 1.866, 19.092], [5.199, 10.496, 15.402], [1.518, 7.168, 14.019], [8.894, 8.208, 22.716], [8.894, 0.15, 22.774], [7.035, 3.281, 18.72], [5.474, 1.767, 19.143], [3.721, 1.512, 17.313], [10.645, 3.001, 20.766], [8.904, 0.649, 17.325], [10.628, 8.484, 18.619], [3.643, 3.152, 18.584], [8.626, 0.602, 15.266], [5.395, 1.59, 21.245], [3.645, 8.252, 20.761], [1.894, 5.399, 22.771], [5.394, 5.399, 22.772], [1.933, 5.672, 17.505], [1.894, 1.589, 21.247], [8.895, 2.958, 22.72], [10.663, 9.89, 16.882], [0.56, 7.303, 16.85], [8.89, 5.399, 22.774], [7.143, 5.725, 20.958], [0.344, 4.624, 16.818], [7.148, 8.254, 20.76], [1.894, 8.207, 22.714], [7.146, 0.477, 20.957], [1.895, 0.148, 22.773], [3.711, 8.192, 18.722], [10.643, 4.253, 22.349], [7.246, 9.91, 17.275], [2.872, 4.01, 16.753], [8.891, 7.217, 18.965], [8.896, 1.59, 21.248], [10.642, 5.725, 20.96], [10.03, 5.47, 10.472], [6.511, 3.509, 15.101], [1.135, 2.719, 11.923], [8.858, 5.941, 17.069], [6.27, 9.202, 12.156], [1.785, 1.33, 15.443], [5.461, 7.2, 19.231], [7.646, 4.539, 13.494], [9.739, 5.584, 13.738], [4.002, 5.598, 13.659], [8.596, 8.219, 11.991], [7.098, 9.008, 15.216]]}, "run_times": ["melt and quench of 2 cells with the learned potential PET-MAD, 64 runs (156 atoms): 2,071 to 7,393 s each on 4 vCPUs (AMD EPYC, Intel Xeon).", "r²SCAN relaxation, 126 runs (156 atoms): 105 to 1,042 s each on 16 vCPUs (AMD EPYC, Intel Xeon).", "HSE06 single point, 4 runs (156 atoms): 309 to 415 s each on 16 vCPUs (AMD EPYC)."]}